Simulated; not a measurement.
{"formula": "La2Fe", "space_group": "Pnma", "property": "a calculation that gave no result", "of": {"calculation": "magnetocrystalline anisotropy", "settings": {"functional": "r2SCAN", "self-consistent": false}}, "method": {"name": "magnetocrystalline anisotropy, for the crystal as relaxed in r²SCAN", "program": "dft"}, "notes": ["The remaining notes are on the crystal's structure and ground state.", "r²SCAN puts the magnetic metals Cr, Fe and Co too low in energy beside many of their compounds, so one that has been made can seem unstable, most of all where that element is among its competing phases.", "r²SCAN can give a metal moments that are too large, or that the real one lacks, and can choose the wrong order."], "structure": {"cell": {"a": 7.543, "b": 5.175, "c": 8.672}, "sites": [["La", "4c", 0.0289, 0.25, 0.1644], ["La", "4c", 0.1317, 0.25, 0.6026], ["Fe", "4c", 0.2556, 0.25, 0.9088]], "relaxed_in": "r²SCAN", "starting_structure": "a calculated one from the Alexandria database"}, "ground_state": {"method": "r²SCAN", "program": "dft", "energy_above_hull_meV_per_atom": 205, "magnetic_order": "antiferromagnetic"}, "notes_on_the_results": {"notes": ["The anisotropy is not settled, since the spins' response to spin–orbit coupling comes out unstable. An unstable response may be the method's fault, or the calculated collinear order may be no minimum."]}, "run_times": {"this_calculation": ["r²SCAN single point with force-theorem magnetic anisotropy, stopped by an error, 3 runs (12 atoms, 128 k-points, spin-polarised): 2.1 to 4.2 min each on 16 vCPUs, summing to 9.1 min."]}}